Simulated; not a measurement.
{"material": "amorphous SiO₂/largely crystalline HfO₂ with an oxide layer of 50% Ga and 50% Zr", "family": "dipole layers between amorphous silica and largely crystalline hafnia", "design": {"dopant": "Zr", "codopant": "Ga", "share": 50}, "added_cations_1e14_per_cm2": {"Ga": 3.63, "Zr": 3.63}, "method": "Learned potentials made this structure. NEP89 quenched the two films, and PET-MAD relaxed them, and then, with every mass set to 25 u, melted the middle of the stack at 5000 K, held it at 3200 K for 4.5 ps, cooled it to 1400 K in 9 ps and then to 100 K, and relaxed it. r²SCAN at 500 eV (PAW, Γ point, dipole correction) then relaxed it for up to 12 steps, towards 0.12 eV/Å. Atoms tagged 0 stayed where the potentials put them, and those tagged 2 moved as one body. The undoped stacks' and crystalline oxides' values were calculated beforehand in the DFT code, with the same PAW files. A threshold shift is the vacuum step of a blank, which is the same stack with a layer of HfO₂, less this stack's.", "check_against_measurements": "This method missed its check: for six elements, differences between mean shifts were 0.32 V off, where 0.25 was allowed and predicting no change gives 0.44. That supports a large change's direction, and not its size. The other quantities are unchecked. No measured shift was compared for Ga. No measured shift was compared for Zr.", "limits": "There is no silicon channel, gate metal or fixed charge, and the layer was put at the interface by hand. The potentials have no explicit long-range electrostatics. PET-MAD's energies favour large dipoles more than r²SCAN's do, so it probably exaggerates differences between layers. The slab's free faces can set its gap. The melt's height is fixed by an assumed volume for each oxide, which the added thickness mostly repeats.", "note": "This is one small glass. Its step scatters from glass to glass by 0.6 to 1.2 V, depending on the layer, so only the mean of many is a prediction. A state's shares are as the DFT code divides it among the atoms, and another division would give other shares.", "zero_of_the_shifts": "The blank only adds HfO₂ to HfO₂, which should shift nothing, yet its vacuum step lies 0.26 ± 0.05 V from that of the stack with no layer, for an unknown cause. So the zero of these shifts is unsure by about that much, and those from the blank were mostly more negative than the measured ones.", "threshold_shift_of_all_cells_V": {"mean": 0.006, "standard_error": 0.062, "cells": 125, "mean_from_the_stack_with_no_layer": 0.278}, "r2SCAN": {"vacuum_step_hafnia_less_silica_eV": -1.481, "slab_gap_eV": 3.99, "highest_filled_state_shares": {"O": 0.95, "Si": 0.0, "Hf": 0.05, "Zr": 0.0, "Ga": 0.0}, "lowest_empty_state_shares": {"O": 0.47, "Si": 0.02, "Hf": 0.2, "Zr": 0.13, "Ga": 0.17}, "threshold_shift_V": 0.391, "largest_force_left_eV_per_angstrom": 0.081, "dopants": {"Ga": {"effective_coordination_number": 3.96, "oxygen_bond_angstrom": 1.867, "share_of_its_oxygens_on_Si": 0.43, "share_of_its_oxygens_on_Hf": 0.29}, "Zr": {"effective_coordination_number": 5.45, "oxygen_bond_angstrom": 2.089, "share_of_its_oxygens_on_Si": 0.37, "share_of_its_oxygens_on_Hf": 0.53}}, "Si_O_Si_bridges": 43, "oxygens_on_one_Si": 10, "O_O_bonds": 0}, "structure_from_the_learned_potentials": {"cell_angstrom": [10.5, 10.5, 29.0], "elements": "O O O Si O O Si Si O O O O O O Si O O Si Si O O O Si O O Si Si Si Si O O O Si Si O O O O O O O O O Si O Si O O O O O O Si Si Si O Si O Si O Si O O Si O Si Si O O O O O O O Hf Hf O O O Hf O O O Hf O Hf Hf O O O O Hf O Hf O O Hf O Hf O Hf O O Hf O Hf O O O O O O Hf O O O O Hf Hf Hf O O O O O Hf O Hf O O O Hf Hf Hf O O Hf O Hf O O O O O O O O O Zr Zr O O Ga Ga O O O Ga O Zr Ga O O O O Zr", "tags": "0101010001001100011110011111000000101000011100110011001110000000111100112121111221111222211111112111122221221222211122112221111212112112212211211111111111111111111111", "positions_angstrom": [[1.491, 1.993, 9.018], [2.47, 4.021, 10.696], [9.067, 2.102, 5.512], [4.897, 9.24, 11.876], [9.126, 8.83, 7.67], [4.664, 4.228, 15.271], [10.117, 4.784, 8.394], [3.852, 3.66, 6.681], [1.049, 8.034, 7.736], [4.942, 8.56, 10.397], [8.272, 7.332, 5.669], [5.706, 0.946, 8.239], [7.248, 2.182, 9.986], [0.232, 10.164, 9.174], [5.2, 6.271, 7.296], [8.322, 10.027, 5.474], [3.523, 3.583, 8.241], [0.548, 1.041, 9.922], [2.875, 4.428, 12.232], [8.421, 3.496, 12.161], [8.22, 8.907, 12.6], [2.605, 4.09, 5.769], [10.39, 8.672, 8.672], [1.277, 0.685, 11.31], [10.031, 7.726, 9.898], [8.436, 2.3, 11.085], [7.603, 10.081, 11.72], [9.806, 6.373, 10.731], [1.323, 4.971, 6.143], [8.034, 4.657, 5.866], [4.728, 7.453, 6.29], [4.507, 6.543, 8.743], [7.152, 0.854, 8.99], [3.943, 8.838, 6.586], [4.27, 3.754, 12.74], [4.949, 4.838, 6.591], [10.09, 4.942, 9.965], [9.481, 3.463, 7.69], [6.614, 1.457, 5.793], [8.233, 0.871, 7.771], [0.058, 4.29, 5.404], [7.646, 10.164, 10.055], [2.608, 1.665, 13.248], [3.86, 7.884, 9.41], [1.112, 4.947, 7.771], [1.286, 8.006, 6.124], [9.78, 1.974, 10.289], [3.549, 1.784, 10.551], [4.82, 10.1, 6.159], [6.773, 6.34, 7.557], [4.775, 10.1, 15.195], [2.493, 7.605, 10.266], [9.26, 3.594, 6.073], [5.319, 1.043, 6.649], [2.797, 2.874, 9.555], [5.102, 8.108, 12.968], [2.803, 0.976, 11.794], [9.29, 6.03, 7.754], [9.034, 8.709, 6.045], [0.013, 8.662, 5.396], [8.076, 6.075, 6.673], [2.578, 8.879, 5.735], [1.52, 6.485, 5.646], [8.101, 0.973, 6.148], [6.058, 10.36, 12.038], [5.457, 3.979, 13.87], [1.999, 7.14, 11.744], [3.062, 6.04, 12.281], [3.565, 8.89, 8.165], [4.25, 2.17, 6.253], [5.033, 5.833, 17.154], [8.325, 1.039, 12.229], [6.856, 5.45, 22.898], [2.227, 4.126, 19.653], [4.144, 5.687, 22.998], [4.907, 9.165, 19.352], [6.584, 2.807, 14.205], [3.305, 9.537, 18.099], [0.867, 9.971, 19.665], [4.26, 1.784, 23.037], [8.168, 0.335, 23.04], [0.154, 1.719, 17.599], [8.057, 3.918, 20.017], [9.497, 9.031, 19.31], [2.441, 1.976, 16.295], [6.925, 7.377, 22.211], [1.362, 3.643, 21.428], [5.222, 7.4, 23.431], [10.442, 3.567, 23.017], [3.558, 7.529, 15.282], [1.82, 8.358, 12.781], [1.529, 3.329, 17.775], [6.914, 7.774, 15.342], [10.125, 10.485, 16.384], [8.339, 1.344, 20.654], [7.472, 5.262, 17.711], [9.518, 9.157, 22.833], [2.735, 7.095, 20.152], [3.874, 5.566, 19.161], [5.988, 9.155, 17.499], [9.056, 2.331, 18.976], [7.984, 8.135, 23.604], [8.271, 6.26, 21.067], [9.134, 5.186, 22.591], [5.651, 2.033, 21.604], [3.567, 0.316, 16.503], [2.674, 2.193, 21.956], [4.854, 5.474, 21.183], [8.745, 0.08, 18.151], [2.29, 5.099, 22.435], [2.938, 0.076, 23.197], [8.443, 9.09, 21.122], [6.346, 3.955, 21.449], [5.108, 1.641, 17.15], [3.446, 9.768, 20.833], [6.221, 0.186, 19.483], [10.217, 6.846, 23.077], [4.133, 9.013, 22.667], [6.615, 7.114, 17.415], [6.808, 0.521, 17.355], [4.591, 3.734, 23.512], [5.452, 0.094, 23.157], [7.979, 3.374, 22.496], [8.263, 7.545, 18.562], [0.132, 7.304, 19.675], [8.969, 5.593, 19.245], [2.49, 6.538, 17.71], [9.345, 1.878, 22.374], [10.388, 1.112, 14.632], [0.166, 0.429, 22.985], [5.349, 7.228, 19.128], [5.73, 3.775, 17.434], [6.788, 0.194, 21.532], [1.767, 8.213, 18.677], [1.754, 10.03, 15.816], [2.837, 7.427, 22.893], [1.647, 0.297, 21.464], [1.258, 6.432, 15.027], [1.254, 6.904, 21.686], [5.758, 8.848, 21.264], [0.298, 1.971, 20.774], [10.48, 5.17, 21.024], [0.796, 8.873, 21.8], [7.455, 2.478, 17.779], [5.417, 4.046, 19.337], [0.534, 6.394, 11.807], [6.291, 5.265, 13.381], [8.104, 0.66, 15.696], [1.384, 2.46, 14.606], [1.53, 8.36, 14.698], [1.62, 4.164, 13.307], [9.815, 3.536, 14.518], [0.139, 5.196, 14.292], [5.169, 8.367, 14.741], [9.041, 6.157, 13.93], [0.158, 8.813, 17.521], [8.317, 6.304, 11.266], [8.474, 7.972, 14.201], [1.412, 4.219, 15.992], [3.14, 5.604, 16.006], [7.912, 5.272, 12.667], [10.181, 4.077, 18.483], [3.504, 4.089, 17.584], [3.553, 10.092, 12.004], [9.957, 8.817, 14.952], [8.469, 2.066, 14.188]]}, "structure_after_r2SCAN": {"cell_angstrom": [10.5, 10.5, 29.0], "elements": "O O O Si O O Si Si O O O O O O Si O O Si Si O O O Si O O Si Si Si Si O O O Si Si O O O O O O O O O Si O Si O O O O O O Si Si Si O Si O Si O Si O O Si O Si Si O O O O O O O Hf Hf O O O Hf O O O Hf O Hf Hf O O O O Hf O Hf O O Hf O Hf O Hf O O Hf O Hf O O O O O O Hf O O O O Hf Hf Hf O O O O O Hf O Hf O O O Hf Hf Hf O O Hf O Hf O O O O O O O O O Zr Zr O O Ga Ga O O O Ga O Zr Ga O O O O Zr", "tags": "0101010001001100011110011111000000101000011100110011001110000000111100112121111221111222211111112111122221221222211122112221111212112112212211211111111111111111111111", "positions_angstrom": [[1.491, 1.993, 9.018], [2.426, 4.051, 10.639], [9.067, 2.102, 5.512], [4.896, 9.254, 11.819], [9.126, 8.83, 7.67], [4.602, 4.259, 15.143], [10.117, 4.784, 8.394], [3.852, 3.66, 6.681], [1.049, 8.034, 7.736], [4.952, 8.582, 10.345], [8.272, 7.332, 5.669], [5.706, 0.946, 8.239], [7.235, 2.191, 9.958], [0.241, 10.158, 9.186], [5.2, 6.271, 7.296], [8.322, 10.027, 5.474], [3.523, 3.583, 8.241], [0.549, 1.044, 9.919], [2.836, 4.444, 12.171], [8.399, 3.493, 12.114], [8.213, 8.885, 12.505], [2.605, 4.09, 5.769], [10.39, 8.672, 8.672], [1.277, 0.723, 11.312], [10.032, 7.725, 9.893], [8.428, 2.301, 11.042], [7.592, 10.078, 11.671], [9.795, 6.37, 10.715], [1.323, 4.971, 6.143], [8.034, 4.657, 5.866], [4.728, 7.453, 6.29], [4.507, 6.543, 8.743], [7.152, 0.854, 8.99], [3.943, 8.838, 6.586], [4.238, 3.755, 12.621], [4.949, 4.838, 6.591], [10.079, 4.934, 9.963], [9.481, 3.463, 7.69], [6.614, 1.457, 5.793], [8.233, 0.871, 7.771], [0.058, 4.29, 5.404], [7.634, 10.154, 10.018], [2.631, 1.666, 13.241], [3.86, 7.881, 9.396], [1.112, 4.947, 7.771], [1.286, 8.006, 6.124], [9.775, 1.977, 10.258], [3.55, 1.814, 10.542], [4.82, 10.1, 6.159], [6.773, 6.34, 7.557], [4.746, 10.187, 15.022], [2.491, 7.583, 10.228], [9.26, 3.594, 6.073], [5.319, 1.043, 6.649], [2.787, 2.884, 9.541], [5.088, 8.099, 12.883], [2.812, 0.996, 11.778], [9.29, 6.03, 7.754], [9.034, 8.709, 6.045], [0.013, 8.662, 5.396], [8.076, 6.075, 6.673], [2.578, 8.879, 5.735], [1.52, 6.485, 5.646], [8.101, 0.973, 6.148], [6.056, 10.37, 12.007], [5.407, 3.986, 13.759], [1.975, 7.146, 11.704], [3.033, 6.052, 12.266], [3.565, 8.89, 8.165], [4.25, 2.17, 6.253], [4.955, 5.901, 16.982], [8.31, 1.032, 12.164], [6.746, 5.527, 22.693], [2.137, 4.226, 19.473], [4.034, 5.764, 22.793], [4.816, 9.223, 19.155], [6.514, 2.811, 14.109], [3.228, 9.616, 17.898], [0.775, 10.067, 19.462], [4.15, 1.862, 22.833], [8.058, 0.413, 22.835], [0.045, 1.804, 17.38], [7.988, 3.984, 19.815], [9.414, 9.091, 19.136], [2.375, 2.058, 16.197], [6.815, 7.455, 22.007], [1.252, 3.72, 21.224], [5.112, 7.477, 23.226], [10.332, 3.645, 22.812], [3.504, 7.623, 15.17], [1.78, 8.413, 12.667], [1.445, 3.411, 17.617], [6.871, 7.814, 15.22], [10.041, 10.537, 16.235], [8.232, 1.414, 20.456], [7.391, 5.311, 17.524], [9.408, 9.235, 22.628], [2.659, 7.2, 19.967], [3.794, 5.646, 18.978], [5.892, 9.204, 17.311], [8.968, 2.407, 18.79], [7.874, 8.213, 23.4], [8.161, 6.338, 20.862], [9.024, 5.264, 22.387], [5.541, 2.111, 21.4], [3.502, 0.386, 16.311], [2.564, 2.271, 21.751], [4.744, 5.552, 20.978], [8.662, 0.134, 17.984], [2.18, 5.177, 22.23], [2.829, 0.154, 22.992], [8.333, 9.168, 20.918], [6.236, 4.033, 21.245], [5.02, 1.696, 16.992], [3.341, 9.857, 20.624], [6.119, 0.249, 19.281], [10.107, 6.924, 22.873], [4.023, 9.091, 22.462], [6.547, 7.158, 17.251], [6.718, 0.573, 17.177], [4.481, 3.812, 23.308], [5.342, 0.172, 22.953], [7.869, 3.452, 22.291], [8.211, 7.607, 18.358], [0.061, 7.378, 19.498], [8.898, 5.661, 19.059], [2.416, 6.622, 17.53], [9.235, 1.956, 22.17], [10.313, 1.133, 14.461], [0.056, 0.507, 22.78], [5.284, 7.287, 18.959], [5.647, 3.827, 17.254], [6.678, 0.272, 21.327], [1.697, 8.298, 18.491], [1.68, 10.127, 15.647], [2.727, 7.505, 22.688], [1.537, 0.375, 21.259], [1.235, 6.495, 14.869], [1.144, 6.982, 21.481], [5.649, 8.926, 21.06], [0.182, 2.063, 20.553], [10.369, 5.245, 20.816], [0.686, 8.951, 21.596], [7.369, 2.53, 17.578], [5.328, 4.1, 19.158], [0.518, 6.39, 11.789], [6.248, 5.272, 13.284], [8.037, 0.663, 15.536], [1.316, 2.468, 14.507], [1.466, 8.431, 14.574], [1.584, 4.155, 13.224], [9.753, 3.558, 14.426], [0.102, 5.202, 14.283], [5.12, 8.435, 14.642], [8.999, 6.156, 13.892], [0.09, 8.86, 17.337], [8.3, 6.3, 11.227], [8.436, 7.97, 14.103], [1.307, 4.297, 15.84], [3.088, 5.681, 15.844], [7.886, 5.266, 12.622], [10.1, 4.16, 18.284], [3.413, 4.178, 17.412], [3.551, 10.102, 11.946], [9.903, 8.85, 14.819], [8.416, 2.096, 14.083]]}, "run_times": ["melt and quench of 2 cells with the learned potential PET-MAD, 64 runs (166 atoms): 2,154 to 4,766 s each on 4 vCPUs (AMD EPYC, Intel Xeon).", "r²SCAN relaxation, 128 runs (166 atoms): 99 to 749 s each on 16 vCPUs (AMD EPYC, Intel Xeon).", "HSE06 single point, 4 runs (166 atoms): 464 to 892 s each on 16 vCPUs (AMD EPYC, Intel Xeon)."]}